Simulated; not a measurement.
{"formula": "Tl6SCl4", "space_group": "P4/mnc", "property": "Bader charges", "method": {"name": "r²SCAN+rVV10, with Bader's analysis of the density", "program": "our DFT code", "known_error": "In our tests on over 100 crystals, our DFT code's and VASP's mean charges of an element differed by 0.01 e in the median, and by about 0.3 e at most, in perchlorates, where our DFT code's match a calculation with all the electrons."}, "notes": ["Sites are numbered by element in the order of the structure's list, and are given only where an element's atoms differ by 0.05 e or more.", "A Bader charge is not an oxidation state: in a salt it's usually smaller, and in an alloy it also counts how the atoms share the space.", "Our own script averages the atoms' charges, and gives any maximum of the density on a bond between two like atoms of a non-metal or metalloid to those atoms.", "The values leave out spin–orbit coupling.", "The remaining notes are on the crystal's structure and ground state.", "Without spin–orbit coupling, the gap in r²SCAN+rVV10 of a halide of Tl or Pb is typically about 10% too narrow.", "With spin–orbit coupling a gap in r²SCAN+rVV10 is usually too narrow, so it needn't be nearer the real one than the gap without."], "values": {"mean_charges_e": {"Tl": 0.64, "S": -0.96, "Cl": -0.73}, "charges_of_unlike_sites_e": {"Tl1": 0.61, "Tl2": 0.66}, "mean_basin_volumes_Å3": {"Tl": 29.2, "S": 25.0, "Cl": 29.1}}, "structure": {"cell": {"a": 8.311, "c": 9.167}, "sites": [["Tl", "4e", 0, 0, 0.3069], ["Tl", "8h", 0.1223, 0.328, 0], ["S", "2a", 0, 0, 0], ["Cl", "8g", 0.1635, 0.6635, 0.25]], "relaxed_in": "r²SCAN+rVV10", "starting_structure": "a calculated one from the Materials Project"}, "ground_state": {"method": "r²SCAN+rVV10", "program": "our DFT code", "energy_above_hull_meV_per_atom": 0, "magnetic_order": "none"}, "run_times": {"this_property": ["Our DFT code, r²SCAN+rVV10 single point with Bader charges (22 atoms, 64 k-points): 15 s on 16 vCPUs (AMD EPYC)."]}}